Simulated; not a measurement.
{"formula": "C7H8MnN4O3", "space_group": "P-1", "property": "electric field gradients and quadrupole couplings", "method": {"name": "r²SCAN+rVV10", "program": "dft", "known_error": "In our tests on 74 crystals, none a known magnet or with a U, 83 quadrupole couplings lay typically 10% from the measured ones, but small ones can be far off, and in four salts with nearly degenerate d orbitals Fe's Mössbauer splittings were mostly 1.6 to 3 times too large."}, "notes": ["The gradients are for atoms at rest. Vzz is the tensor's principal value of largest size. A coupling is the size of eQVzz/h, for the isotope's tabulated quadrupole moment Q (Stone, IAEA, INDC(NDS)-0833, 2021). A site's number counts its element's sites in the structure's order.", "The gradients are those of the magnetic state, whose order, uneven filling of the orbitals or slight distortion can give a site a gradient or an asymmetry that the structure's symmetry forbids. Where it makes a site's atoms differ, the largest is given. An NQR line leaves out the hyperfine field of that order, which would split it.", "Our tests had no ²H, and no ¹⁴N in a molecule. Where water or a CH₃, NH₃ or NH₄ group turns, a measured coupling is an average, and can be far smaller.", "The remaining notes are on the crystal's structure and ground state.", "r²SCAN makes azides too stable beside N₂. So an azide can seem stable though the real one would release energy by giving off N₂.", "Without a U, the gap in r²SCAN+rVV10 of a compound with moments on an open d shell can be several times too narrow.", "r²SCAN+rVV10 can choose the wrong magnetic order, or give one to a crystal that really has none."], "caution": "Some of these results are doubtful; see the notes after them.", "values": {"sites": {"Mn1": {"Vzz_1e21_V_per_m2": 5.61, "asymmetry": 0.97, "isotope": "55Mn", "quadrupole_coupling_size_MHz": 44.8, "highest_NQR_line_MHz": 11.9}, "Mn2": {"Vzz_1e21_V_per_m2": -2.33, "asymmetry": 0.7, "Vzz_axis": "at 22° to its shortest bond (to N)", "isotope": "55Mn", "quadrupole_coupling_size_MHz": 18.6, "highest_NQR_line_MHz": 5.16}, "C1": {"Vzz_1e21_V_per_m2": 3.42, "asymmetry": 0.08}, "C2": {"Vzz_1e21_V_per_m2": 2.29, "asymmetry": 0.29}, "C3": {"Vzz_1e21_V_per_m2": 3.78, "asymmetry": 0.56}, "C4": {"Vzz_1e21_V_per_m2": 1.69, "asymmetry": 0.83}, "C5": {"Vzz_1e21_V_per_m2": -3.12, "asymmetry": 0.53}, "C6": {"Vzz_1e21_V_per_m2": 3.33, "asymmetry": 0.05}, "C7": {"Vzz_1e21_V_per_m2": 2.11, "asymmetry": 0.29}, "O1": {"Vzz_1e21_V_per_m2": -12.7, "asymmetry": 0.67, "isotope": "17O", "quadrupole_coupling_size_MHz": 7.88, "highest_NQR_line_MHz": 2.2}, "O2": {"Vzz_1e21_V_per_m2": -14.6, "asymmetry": 0.68, "isotope": "17O", "quadrupole_coupling_size_MHz": 9.04, "highest_NQR_line_MHz": 2.52}, "O3": {"Vzz_1e21_V_per_m2": -12.9, "asymmetry": 0.69, "isotope": "17O", "quadrupole_coupling_size_MHz": 7.98, "highest_NQR_line_MHz": 2.22}, "N1": {"Vzz_1e21_V_per_m2": -6.45, "asymmetry": 0.4, "isotope": "14N", "quadrupole_coupling_size_MHz": 3.19, "highest_NQR_line_MHz": 2.71}, "N2": {"Vzz_1e21_V_per_m2": 6.1, "asymmetry": 0.23, "isotope": "14N", "quadrupole_coupling_size_MHz": 3.02, "highest_NQR_line_MHz": 2.44}, "N3": {"Vzz_1e21_V_per_m2": -0.89, "asymmetry": 0.07, "isotope": "14N", "quadrupole_coupling_size_MHz": 0.439, "highest_NQR_line_MHz": 0.337}, "N4": {"Vzz_1e21_V_per_m2": 2.34, "asymmetry": 0.79, "isotope": "14N", "quadrupole_coupling_size_MHz": 1.16, "highest_NQR_line_MHz": 1.09}, "H1": {"Vzz_1e21_V_per_m2": 2.89, "asymmetry": 0.05, "isotope": "2H", "quadrupole_coupling_size_MHz": 0.2, "highest_NQR_line_MHz": 0.152}, "H2": {"Vzz_1e21_V_per_m2": 2.82, "asymmetry": 0.08, "isotope": "2H", "quadrupole_coupling_size_MHz": 0.195, "highest_NQR_line_MHz": 0.15}, "H3": {"Vzz_1e21_V_per_m2": 3.4, "asymmetry": 0.12, "isotope": "2H", "quadrupole_coupling_size_MHz": 0.235, "highest_NQR_line_MHz": 0.183}, "H4": {"Vzz_1e21_V_per_m2": 3.49, "asymmetry": 0.13, "isotope": "2H", "quadrupole_coupling_size_MHz": 0.241, "highest_NQR_line_MHz": 0.188}, "H5": {"Vzz_1e21_V_per_m2": 3.77, "asymmetry": 0.13, "isotope": "2H", "quadrupole_coupling_size_MHz": 0.26, "highest_NQR_line_MHz": 0.204}, "H6": {"Vzz_1e21_V_per_m2": 3.15, "asymmetry": 0.14, "isotope": "2H", "quadrupole_coupling_size_MHz": 0.218, "highest_NQR_line_MHz": 0.171}, "H7": {"Vzz_1e21_V_per_m2": 2.85, "asymmetry": 0.04, "isotope": "2H", "quadrupole_coupling_size_MHz": 0.197, "highest_NQR_line_MHz": 0.15}, "H8": {"Vzz_1e21_V_per_m2": 2.89, "asymmetry": 0.08, "isotope": "2H", "quadrupole_coupling_size_MHz": 0.199, "highest_NQR_line_MHz": 0.154}}}, "structure": {"cell": {"a": 7.264, "b": 7.43, "c": 9.395, "alpha": 82.42, "beta": 72.81, "gamma": 62.15}, "sites": [["Mn", "1a", 0, 0, 0], ["Mn", "1e", 0.5, 0.5, 0], ["C", "2i", 0.0982, 0.7349, 0.5462], ["C", "2i", 0.1114, 0.688, 0.4051], ["C", "2i", 0.2094, 0.647, 0.7817], ["C", "2i", 0.216, 0.5863, 0.6357], ["C", "2i", 0.2451, 0.4895, 0.3496], ["C", "2i", 0.3472, 0.3879, 0.5802], ["C", "2i", 0.3625, 0.3396, 0.4384], ["O", "2i", 0.1336, 0.8353, 0.8052], ["O", "2i", 0.1508, 0.2067, 0.8848], ["O", "2i", 0.2809, 0.5105, 0.8771], ["N", "2i", 0.2636, 0.4433, 0.2033], ["N", "2i", 0.3039, 0.818, 0.0636], ["N", "2i", 0.3497, 0.9087, 0.1312], ["N", "2i", 0.3909, 0.9998, 0.1972], ["H", "2i", -0.0062, 0.8878, 0.5902], ["H", "2i", 0.0164, 0.8034, 0.3376], ["H", "2i", 0.1256, 0.5394, 0.1737], ["H", "2i", 0.1736, 0.3203, 0.9044], ["H", "2i", 0.2966, 0.1122, 0.8312], ["H", "2i", 0.2943, 0.2956, 0.1947], ["H", "2i", 0.4453, 0.2725, 0.6456], ["H", "2i", 0.4675, 0.186, 0.3951]], "relaxed_in": "r²SCAN+rVV10", "starting_structure": "a measured one from the Crystallography Open Database"}, "ground_state": {"method": "r²SCAN+rVV10", "program": "dft", "energy_above_hull_meV_per_atom": 212, "magnetic_order": "ferrimagnetic"}, "notes_on_the_results": {"notes": ["By Löwdin's projections, Mn1's d orbitals hold 5.22 electrons, and dxy + dx²−y² − (dxz + dyz)/2 − dz² is +0.02, with z along the axis of Vzz; Mn2's d orbitals hold 5.22 electrons, and dxy + dx²−y² − (dxz + dyz)/2 − dz² is −0.01, with z along the axis of Vzz. These counts move charge from anions to cations, so they compare only between sites with like neighbours, and to about 0.03 electron. A positive imbalance makes Vzz more positive, but uneven p orbitals, which aren't counted, often outweigh it.", "Where the asymmetry is near 1, Vzz's sign and axis say little.", "The remaining notes are on the crystal's structure and ground state.", "Its volume ends 6% smaller than in the measured structure from which it began. The calculation leaves out thermal and zero-point expansion."]}, "run_times": {"this_property": ["r²SCAN+rVV10 single point with electric field gradients (46 atoms, 120 k-points, spin-polarised): 89 s on 16 vCPUs (AMD EPYC).", "r²SCAN+rVV10 single point (46 atoms, 120 k-points, spin-polarised): 91 s on 16 vCPUs (AMD EPYC).", "Together these used 48 vCPU-minutes."]}}